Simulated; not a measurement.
{"formula": "SrSiO3", "space_group": "Pm-3m", "property": "orbital make-up of the electronic states", "method": {"name": "r²SCAN, with Löwdin's projections of the states", "program": "our DFT code", "known_error": "In our tests on 61 crystals, our DFT code and VASP agreed within 0.05 eV on a centre and 1 point on a share nine times in ten, but another choice of orbitals often changes a share by 10 to 60% of itself, and typically moves a centre by 0.1 eV, or by 0.3 for an early metal's d and 0.7 for a metal's p."}, "notes": ["Our DFT code projects the states on free atoms' orbitals, made orthogonal by Löwdin's method, and our own script averages over energy, so counts and shares are approximate.", "A shell's centre is the mean energy of the middle 80% of its filled states, over all its element's atoms, and its marks are the means around their 10% and 90% points. Its count includes its share of the bonds, so a formally empty shell has one too.", "What a shell has below the lowest energy that is counted, as in the 2s bands of N, O and F, is left out, so its count can be short.", "Energies are from the valence-band top, and states are counted down to −12 eV. A shell may have gaps between its marks, so its centre is a mean and needn't be a level. Weight in a distant band can pull a mark far out, and the centre too.", "The shares of the highest filled and the lowest empty state are means over any states that are degenerate with them. Those within 0.3 eV can differ, since a flatter band nearby can outweigh that state.", "The empty d shell of Sr is projected on for the shares, and not for the counts.", "The d shell of Sr is wide enough to take in part of the neighbours' states, so its weight in the filled states can be too high.", "The remaining notes are on the crystal's structure and ground state.", "The gap in r²SCAN is typically 20 to 30% too narrow, by our tests."], "caution": "Some of these results are doubtful; see the notes after them.", "values": {"filled_shells": {"Si 3p": {"electrons_per_atom": 0.9, "centre_eV": -6.07, "lower_mark_eV": -8.2, "upper_mark_eV": -3.4}, "O 2p": {"electrons_per_atom": 5.2, "centre_eV": -2.91, "lower_mark_eV": -6.8, "upper_mark_eV": -0.8}}, "shares_within_0.3_eV_of_the_valence_band_top_percent": {"O 2p": 98, "Sr 4d": 2, "the rest": 1}, "shares_within_0.3_eV_of_the_conduction_band_bottom_percent": {"O 2p": 2, "Si 3p": 1, "the rest": 97}, "shares_of_the_highest_filled_state_percent": {"O 2p": 99, "the rest": 1}, "shares_of_the_lowest_empty_state_percent": {"the rest": 100}}, "structure": {"cell": {"a": 3.658}, "sites": [["Sr", "1a", 0, 0, 0], ["Si", "1b", 0.5, 0.5, 0.5], ["O", "3c", 0, 0.5, 0.5]], "relaxed_in": "r²SCAN", "starting_structure": "a calculated one from the Materials Project"}, "ground_state": {"method": "r²SCAN", "program": "our DFT code", "energy_above_hull_meV_per_atom": 278, "magnetic_order": "none"}, "notes_on_the_results": {"notes": ["The rest of the states lies in shells that aren't named, such as most elements' outer s, or in no orbital, as between the atoms. At the conduction-band bottom it is so large that the named shells are a poor description. Most metals' empty p shells aren't projected on, so their neighbours' counts and shares take in part of that weight.", "The remaining notes are on the crystal's structure and ground state.", "The crystal lies 278 meV per atom above another structure of this formula, a measured one (COD 2006166) in space group C2/c."]}, "run_times": {"this_property": ["Our DFT code, r²SCAN single point with density of states, 2 runs (5 atoms, 7×7×7 k-mesh, 15×15×15 k-mesh for the density of states): 4 s each on 4 vCPUs (AMD EPYC).", "Of these, the runs added for the analysis of the shells (methods run: r²SCAN) used 16 vCPU-seconds.", "Of these, the runs added for the analysis of the band edges (methods run: r²SCAN) used 16 vCPU-seconds.", "A calculation may also rest on runs that weren't added for it."]}}